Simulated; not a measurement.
{"formula": "Sr3Al2N4", "space_group": "Pnna", "property": "refractive index and optical absorption", "method": {"name": "r²SCAN by independent particles, moved to HSE06's gap, without excitons, local fields, phonons or spin–orbit coupling", "program": "dft", "known_error": "In our tests on 54 crystals with direct gaps over 1.2 eV, it missed the refractive index measured below the gap by 3% on average, while Abbe numbers were about a quarter too high, and absorption near the edge was often only half the measured."}, "notes": ["The onsets share the error of HSE06's gap. In our tests on 150 semiconductors to which it gave 1 to 4 eV, HSE06 missed the measured gap by 0.3 eV on average, and was up to about 1 eV too narrow in ionic ones.", "The remaining notes are on the crystal's structure and ground state.", "The gap in r²SCAN is typically 20 to 30% too narrow, by our tests."], "caution": "The crystal's structure or ground state is in some doubt; see the notes after the results.", "values": {"refractive_index_at_long_wavelengths": 2.19, "electronic_permittivity": 4.81, "refractive_index_at_589_nm": 2.28, "refractive_index_at_589_nm_by_polarisation": {"along a": 2.29, "along b": 2.28, "along c": 2.28}, "birefringence_at_long_wavelengths": 0.014, "birefringence_at_589_nm": 0.018, "abbe_number": 17, "onset_of_direct_absorption_at_1_per_μm_eV": 3.57, "onset_above_band_gap_eV": 0.56, "onset_of_direct_absorption_at_10_per_μm_eV": 4.1, "direct_absorption_at_589_nm_per_μm": 0, "efficiency_of_an_ideal_solar_cell_0.5_μm_thick_by_direct_absorption_percent": 1.1}, "structure": {"cell": {"a": 5.908, "b": 9.981, "c": 9.565}, "sites": [["Sr", "4c", 0.25, 0, 0.0949], ["Sr", "8e", 0.1167, 0.1551, 0.4151], ["Al", "4c", 0.25, 0, 0.77], ["Al", "4d", 0.6697, 0.25, 0.25], ["N", "8e", 0.0205, 0.0973, 0.6703], ["N", "8e", 0.132, 0.646, 0.6283]], "relaxed_in": "r²SCAN", "starting_structure": "a calculated one from the Materials Project"}, "ground_state": {"method": "r²SCAN", "program": "dft", "energy_above_hull_meV_per_atom": 0, "magnetic_order": "none"}, "notes_on_the_results": {"notes": ["Every transition is moved up by 0.58 eV, which makes the least direct gap 3.08 eV, as in HSE06. The band gap in HSE06 is 3.01 eV, and without phonons nothing is absorbed between the two.", "The transition across r²SCAN's least direct gap, at Γ, is forbidden or nearly so: its Kane energy 2|p|²/m is under 0.01 eV. The first transition at that point whose mean Kane energy is 1 eV or more lies 0.53 eV higher.", "Direct absorption that is under 1 per μm, but can still matter in a thick piece, begins at the least direct gap of 3.08 eV.", "Some polarisation reaches 1 per μm at 3.46 eV, and at 3.62 eV all of them do, a spread of 0.17 eV. By axis, it is first reached at 3.46 eV along a, 3.62 eV along b and 3.58 eV along c.", "Up to 10 eV, the mean ε₂, smoothed, has a peak of 6.6 at 5.7 eV.", "Sunlight (AM1.5G) offers 1.8 mA/cm² above the band gap of 3.01 eV, of which a film 500 nm thick on a mirror, with no reflection at its front, absorbs 0.4 by direct transitions. With only the radiative loss of a perfect absorber with that gap, a film's efficiency would be 1.1%.", "The remaining notes are on the crystal's structure and ground state.", "Learned potentials relaxed some other structures of this formula and put them higher, and DFT didn't calculate them, so one may still be lower."]}, "run_times": {"this_property": ["HSE06 single point with band energies (36 atoms, 16 k-points, bands at 1 k-point): 32 s on 32 vCPUs (AMD EPYC).", "r²SCAN single point with independent-particle optics, 2 runs (36 atoms, 45 k-points): 19 s (1 k-point for the optics, 113 empty bands) and 3.8 min (176 empty bands) on 16 vCPUs (AMD EPYC).", "Together these used 83 vCPU-minutes."]}}